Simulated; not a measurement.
{"formula": "ZnPdF4", "space_group": "C2/c", "property": "Bader charges", "method": {"name": "r²SCAN, with Bader's analysis of the density", "program": "our DFT code", "known_error": "In our tests on over 100 crystals, our DFT code's and VASP's mean charges of an element differed by 0.01 e in the median, and by about 0.3 e at most, in perchlorates, where our DFT code's match a calculation with all the electrons."}, "notes": ["A Bader charge is not an oxidation state: in a salt it's usually smaller, and in an alloy it also counts how the atoms share the space.", "Our own script averages the atoms' charges, and gives any maximum of the density on a bond between two like atoms of a non-metal or metalloid to those atoms.", "The remaining notes are on the crystal's structure and ground state.", "r²SCAN can choose the wrong magnetic order, or give one to a crystal that really has none."], "caution": "The crystal's structure or ground state is in some doubt; see the notes after the results.", "structure": {"cell": {"a": 7.239, "b": 11.206, "c": 5.056, "beta": 133.74}, "sites": [["Zn", "4e", 0, 0.0808, 0.25], ["Pd", "4e", 0, 0.6654, 0.25], ["F", "8f", 0.1734, 0.1988, 0.1823], ["F", "8f", 0.2367, 0.0431, 0.7838]], "relaxed_in": "r²SCAN", "starting_structure": "a calculated one from the Alexandria database"}, "values": {"mean_charges_e": {"Zn": 1.53, "Pd": 1.34, "F": -0.72}, "mean_basin_volumes_Å3": {"Zn": 8.8, "Pd": 14.8, "F": 12.6}}, "ground_state": {"method": "r²SCAN", "program": "our DFT code", "energy_above_hull_meV_per_atom": 65, "magnetic_order": "antiferromagnetic"}, "notes_on_the_results": {"notes": ["The remaining notes are on the crystal's structure and ground state.", "Without a U, the gap in r²SCAN of a compound with moments on an open d shell can be several times too narrow."]}, "run_times": {"this_property": ["Our DFT code, r²SCAN single point with Bader charges (24 atoms, 140 k-points, spin-polarised): 21 s on 16 vCPUs (AMD EPYC)."]}}